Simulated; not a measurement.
{"formula": "Co2MoGa", "space_group": "P4/mmm", "property": "relaxed structure and formation energy", "method": {"name": "r²SCAN", "program": "dft", "known_error": "On magnetic metals in our tests, it missed measured formation enthalpies by 0.08 eV per atom and volumes by 2% on average. Its competing phases and elements may have used any of our builds. Put on one zero, their energies agreed within 0.13 meV per atom in nine of ten, but about one magnetic run in fifty ended in another state."}, "notes": ["A learned potential took the relaxation's first steps, and DFT finished it. No distortion of lower symmetry was looked for, except any that an order of spins or orbitals brings, so the crystal may be unstable against one.", "The hull is built from a list of measured and predicted phases of these elements, in the same method. Most of those were relaxed by a learned potential and then loosely by DFT, which in a few left the potential's cell as it was.", "In our tests the cohesive energies of 22 transition metals missed by 0.4 eV per atom on average, and a compound carries its elements' errors in proportion.", "The states at the Fermi level are averaged over about 0.1 eV.", "Our list of phases has no other structure of this formula, so none was compared.", "r²SCAN puts the magnetic metals Cr, Fe and Co too low in energy beside many of their compounds, so one that has been made can seem unstable, most of all where that element is among its competing phases. In our tests, the formation energies of CoSb, Co₂P, Zr₂Co, HfCo₂, FeGe, FeSi and Cr₃Si lay about 0.1 to 0.2 eV per atom above measured ones, but those of Pt's alloys with Cr or Fe (CrPt₃, FePt, FePt₃ and Fe₃Pt) lay about as far below.", "r²SCAN can give a metal moments that are too large, or that the real one lacks, and can choose the wrong order."], "values": {"formation_energy_eV_per_atom": -0.061, "energy_above_hull_meV_per_atom": 65, "cohesive_energy_eV_per_atom": 4.54, "band_gap_eV": 0.0, "states_at_fermi_level_per_eV_per_atom": 0.33, "unenhanced_sommerfeld_coefficient_mJ_per_K2_per_mol_of_atoms": 0.78, "density_g_per_cm3": 9.41, "volume_Å3_per_atom": 12.51, "magnetic_order": "antiferromagnetic", "kind_of_order_is_decided_in_this_method": true, "net_moment_μB_per_formula_unit": 0.0, "dimensions_of_bonding": 3, "is_polar": false, "nearest_neighbours_Å": {"Co–Ga": 2.49, "Co–Mo": 2.61}, "neighbours": {"Co": "4 Ga at 2.49 Å, 4 Mo at 2.61 Å and 4 Co at 2.76 Å", "Mo": "8 Co at 2.61 Å and 4 Mo at 2.76 Å [cuboctahedron]", "Ga": "8 Co at 2.49 Å and 4 Ga at 2.76 Å [distorted cuboctahedron]"}, "shortest_distances_of_other_pairs_Å": {"Mo–Ga": 3.29}, "lowest_mixture_of_other_formulas": [{"formula": "CoGa", "space_group": "Pm-3m", "share_of_atoms": 0.333, "formation_energy_eV_per_atom": -0.189, "structure_is_from": "the Materials Project"}, {"formula": "Mo3Ga", "space_group": "Pm-3n", "share_of_atoms": 0.333, "formation_energy_eV_per_atom": -0.187, "structure_is_from": "the Materials Project"}, {"formula": "Co", "share_of_atoms": 0.333}], "energy_above_that_mixture_meV_per_atom": 65}, "structure": {"cell": {"a": 2.758, "c": 6.582}, "sites": [["Co", "2g", 0, 0, 0.2641], ["Mo", "1c", 0.5, 0.5, 0], ["Ga", "1d", 0.5, 0.5, 0.5]], "relaxed_in": "r²SCAN", "before_relaxation": {"source": "a calculated one from the Alexandria database", "space_group": "P4/mmm", "cell": {"a": 2.725, "c": 6.716}, "sites": [["Co", "2g", 0, 0, 0.2641], ["Mo", "1c", 0.5, 0.5, 0], ["Ga", "1d", 0.5, 0.5, 0.5]]}}, "notes_on_the_results": {"notes": ["The formation energy is relative to ferromagnetic fcc Co (lower in r²SCAN than its usual form), bcc Mo and α-Ga."]}, "run_times": {"relaxation_and_ground_state": ["The learned potential PET-OMat, first guess at the structure, which DFT may not use (4 atoms): 13 s on 4 vCPUs (AMD EPYC).", "r²SCAN single point, 25 runs: from 7 s (4 atoms, 196 k-points, spin-polarised) to 39 s (8 atoms, 484 k-points, spin-polarised, light settings) on 4 vCPUs (AMD EPYC), summing to 6.8 min.", "r²SCAN single point, 3 runs (8 atoms, spin-polarised): from 14 s (936 k-points) to 23 s (2,352 k-points) on 16 vCPUs (AMD EPYC), summing to 52 s.", "r²SCAN relaxation, 3 runs (4 atoms): from 14 s (768 k-points, 7 steps) to 24 s (726 k-points, spin-polarised, 6 steps) on 4 vCPUs (AMD EPYC), summing to 61 s.", "r²SCAN relaxation, 5 runs: from 12 s (8 atoms, 384 k-points, spin-polarised, 7 steps) to 33 s (8 atoms, 2,352 k-points, spin-polarised, 6 steps) on 16 vCPUs (AMD EPYC), summing to 92 s.", "r²SCAN single point with band energies (8 atoms, 2,352 k-points, bands at 210 k-points, spin-polarised): 25 s on 16 vCPUs (AMD EPYC).", "Together these used 77 vCPU-minutes."]}}